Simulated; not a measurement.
{"formula": "YbZn2P2", "space_group": "P-3m1", "property": "electron–phonon coupling and superconductivity", "method": {"name": "An attempt at harmonic phonons and their coupling to the electrons by linear response in r²SCAN, without spin–orbit coupling, and then at the isotropic Eliashberg equations, with an assumed μ* of 0.13, the conventional value (arXiv:cond-mat/9604124), which we take at the phonons' root mean square energy", "program": "dft", "known_error": "In our tests on 39 superconductors it gave 0.3 to 5.5 times the measured transition temperature, and typically 1.3 times, on 20 its λ was typically 1.5 times the value inferred from experiment, and a few metals that hardly superconduct, or don't, got transitions of up to 12 K, but no crystal in those tests has f electrons among its bands. Those runs had passed the checks that this one failed."}, "notes": ["The DFT code relaxed the crystal again in r²SCAN, where its volume is the same. Linear response gave its harmonic phonons and their coupling to the electrons, on a mesh that stands for a supercell 12 Å wide. The electrons' smearing of 0.4 eV, with which the phonons were calculated, can hide a weak charge-density wave. For the sums over the Fermi surface, the phonons and their coupling were interpolated onto a much denser mesh.", "The remaining notes are on the crystal's structure and ground state.", "r²SCAN binds trivalent Yb too weakly, by about 0.6 eV for each Yb atom beyond its usual error, and divalent YbCl₂ by 0.4, in our tests against measurement."], "caution": "Some of these results are doubtful; see the notes after them.", "structure": {"cell": {"a": 4.01, "c": 6.617}, "sites": [["Yb", "1a", 0, 0, 0], ["Zn", "2d", "1/3", "2/3", 0.363], ["P", "2d", "1/3", "2/3", 0.7422]], "relaxed_in": "r²SCAN", "starting_structure": "a measured one from the Crystallography Open Database"}, "values": {"electron_phonon_coupling_lambda": null, "superconducting_temperature_K": null}, "ground_state": {"method": "r²SCAN", "program": "dft", "energy_above_hull_meV_per_atom": 0, "magnetic_order": "none"}, "notes_on_the_results": {"notes": ["No value is given. It is a semimetal or a poor metal, with a plasma energy of 1.0 eV in r²SCAN, whose few carriers depend too much on the functional and the mesh.", "The run's numbers follow all the same. They may be far off.", "Coupling: λ = 0.05, with 0.12 states per eV per atom at r²SCAN's Fermi level. The density of states is averaged over much less than 0.1 eV, and a mean over that range differs from it. The phonons that couple have a logarithmic mean of 17.4 meV and a root mean square of 25.5 meV, so λ⟨ω²⟩ = 30 meV². That product goes inversely as the mass of the atoms that move, so it weighs light atoms most, and compares the strength of scattering only between crystals of like masses. The highest phonon is 41.3 meV.", "Phonons under 18.6 meV give half of λ. By wavevector, the 5% of the zone that couples most strongly gives half. The three lowest of the 15 branches give 18%. By the atoms that move, Yb gives 0.01, Zn gives 0.02 and P gives 0.02.", "Transition: the isotropic Eliashberg equations give none down to 0.1 K with an assumed repulsion of μ* = 0.13, or even 0.10.", "The coupling makes the electrons 1 + λ = 1.05 times as heavy, and with that their heat capacity over the temperature is γ = 1.53 mJ/(mol K²) per formula unit. The bands alone give a plasma energy of E = 1.0 eV and a Fermi speed of v = 0.25 × 10⁶ m/s, in the mean over directions. With no isotropic transition, no gap, penetration depth or coherence length is given.", "With an eighth of the points on the mesh for the Fermi surface, λ comes out 20% lower. That is usually mostly the coarser mesh's own error, and no error bar. The full mesh's density of states is within 3% of the converged one. The phonons' own mesh wasn't refined. At q = (0.5, 0, 0) and q = (0.5, 0, 0.5) in the reciprocal axes of the cell that is given, where a distortion would double the primitive cell, the phonons are merely interpolated, so an instability there could be missed. The usual correction of the interpolated phonons, from a finer mesh of k-points, couldn't be had, so they are interpolated plainly, which can put λ a fifth or more off.", "r²SCAN treats the f electrons of Yb as ordinary band electrons, which is wrong where they are nearly localised. Their repulsion, which is left out, makes them heavier, and can break pairs or bind them without phonons, so the real heat capacity and transition may be quite different. Semilocal functionals put Yb's filled 4f levels too high, which makes metals of some of its compounds that are really insulators, and this may be one. Spin–orbit coupling is left out, which may matter with Yb.", "The remaining notes are on the crystal's structure and ground state.", "r²SCAN puts ytterbium's filled 4f states too high, which often closes a gap. In that functional the crystal's electrons nearly fill whole bands, so the real one may well be a semiconductor.", "Spin–orbit coupling takes the ground state's density of states at the Fermi level from 0.15 to 1.23 per eV per atom. So large a change may come from a sharp peak, and is then unreliable."]}, "run_times": {"this_property": ["r²SCAN single point, 2 runs (5 atoms): 5 s (144 k-points) and 13 s (1,176 k-points) on 4 vCPUs (AMD EPYC).", "r²SCAN relaxation (5 atoms, 450 k-points, 3 steps): 12 s on 4 vCPUs (AMD EPYC).", "r²SCAN DFPT electron–phonon coupling with its ground state, Boltzmann resistivity and Eliashberg equations (5 atoms, 486 k-points, 18-point q-mesh, 9,216-point fine k- and q-mesh): 32 min on 60 vCPUs (Intel Xeon).", "Together these used 32 vCPU-hours."]}}